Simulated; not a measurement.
{"material": "amorphous SiO₂/largely crystalline HfO₂ with an oxide layer of 50% Nd and 50% Sc", "family": "dipole layers between amorphous silica and largely crystalline hafnia", "design": {"dopant": "Sc", "codopant": "Nd", "share": 50}, "added_cations_1e14_per_cm2": {"Nd": 3.63, "Sc": 3.63}, "method": "Learned potentials made this structure. NEP89 quenched the two films, and PET-MAD relaxed them, and then, with every mass set to 25 u, melted the middle of the stack at 5000 K, held it at 3200 K for 4.5 ps, cooled it to 1400 K in 9 ps and then to 100 K, and relaxed it. r²SCAN in our DFT code at 500 eV (PAW, Γ point, dipole correction) then relaxed it for up to 12 steps, towards 0.12 eV/Å. Atoms tagged 0 stayed where the potentials put them, and those tagged 2 moved as one body. The undoped stacks' and crystalline oxides' values were calculated beforehand in our DFT code, with the same PAW files. A threshold shift is the vacuum step of a blank, which is the same stack with a layer of HfO₂, less this stack's. The learned potential is poor for open 4f shells, so it melted La in place of Nd, and only the DFT relaxation tells the two apart. There Nd is trivalent, with its 4f electrons held in the core, so their levels are left out of the gap.", "check_against_measurements": "This method missed its check: for six elements, differences between mean shifts were 0.32 V off, where 0.25 was allowed and predicting no change gives 0.44. That supports a large change's direction, and not its size. The other quantities are unchecked. No measured shift was compared for Nd. Measured with Sc alone, in other stacks: −0.05 V for a whole film of its oxide, with fixed charge taken out (Adachi et al., ECS Transactions 11(4), 157, 2007).", "limits": "There is no silicon channel, gate metal or fixed charge, and the layer was put at the interface by hand. The potentials have no explicit long-range electrostatics. PET-MAD's energies favour large dipoles more than r²SCAN's do, so it probably exaggerates differences between layers. The slab's free faces can set its gap. The melt's height is fixed by an assumed volume for each oxide, which the added thickness mostly repeats.", "note": "This is one small glass. Its step scatters from glass to glass by 0.6 to 1.2 V, depending on the layer, so only the mean of many is a prediction. A state's shares are as our DFT code divides it among the atoms, and another division would give other shares.", "caution": "Some of these results are doubtful; see the notes after them.", "zero_of_the_shifts": "The blank only adds HfO₂ to HfO₂, which should shift nothing, yet its vacuum step lies 0.26 ± 0.05 V from that of the stack with no layer, for an unknown cause. So the zero of these shifts is unsure by about that much, and those from the blank were mostly more negative than the measured ones.", "threshold_shift_of_all_cells_V": {"mean": -0.433, "standard_error": 0.063, "cells": 128, "mean_from_the_stack_with_no_layer": -0.168}, "r2SCAN": {"vacuum_step_hafnia_less_silica_eV": -0.88, "slab_gap_eV": 4.249, "highest_filled_state_shares": {"Si": 0.0, "O": 0.95, "Hf": 0.05, "Nd": 0.0, "Sc": 0.0}, "lowest_empty_state_shares": {"Si": 0.01, "O": 0.35, "Hf": 0.11, "Nd": 0.08, "Sc": 0.45}, "threshold_shift_V": -0.953, "largest_force_left_eV_per_angstrom": 0.182, "dopants": {"Nd": {"effective_coordination_number": 5.55, "oxygen_bond_angstrom": 2.384, "share_of_its_oxygens_on_Si": 0.44, "share_of_its_oxygens_on_Hf": 0.44}, "Sc": {"effective_coordination_number": 4.6, "oxygen_bond_angstrom": 2.05, "share_of_its_oxygens_on_Si": 0.5, "share_of_its_oxygens_on_Hf": 0.39}}, "Si_O_Si_bridges": 44, "oxygens_on_one_Si": 9, "O_O_bonds": 0}, "structure_from_the_learned_potentials": {"cell_angstrom": [10.5, 10.5, 29.0], "elements": "Si O O O O Si O Si O O O O O O O O Si O O O O Si Si O Si Si Si Si O O O O O O O O O Si O O O Si Si O O O Si O Si Si Si Si O O Si O O O O O O O Si Si O O Si Si O Si O O Hf O O O Hf O O Hf O Hf Hf Hf O O O Hf Hf Hf O O O O O O O O O O O Hf O Hf Hf O O O Hf Hf O Hf O Hf O O O O O Hf Hf O O O O O Hf O O O O Hf Hf O Hf O O O O O O O Hf Hf O O O O Nd Sc O O Sc O O Sc Nd O Nd Nd O Sc O O", "tags": "11111001100110100000000001110111011111111100100110011011011010110000000121211111112121121212121212212222112111111121222221222111221221112222122211111111111111111111", "positions_angstrom": [[1.442, 9.56, 11.479], [5.754, 3.307, 10.878], [8.124, 9.695, 13.186], [0.058, 9.835, 12.26], [2.602, 10.062, 12.583], [8.188, 0.898, 6.875], [1.486, 5.811, 5.226], [3.746, 7.246, 13.338], [0.558, 5.627, 12.144], [5.612, 6.841, 7.222], [10.018, 4.666, 8.485], [8.127, 3.095, 9.802], [9.277, 4.166, 13.427], [2.063, 1.444, 7.846], [8.732, 9.183, 10.505], [3.98, 1.221, 5.897], [5.26, 0.381, 6.468], [0.76, 6.857, 7.541], [5.217, 0.581, 8.068], [10.128, 4.132, 5.979], [8.543, 2.496, 7.202], [6.962, 6.324, 8.021], [1.515, 7.2, 6.135], [6.756, 0.891, 6.063], [4.861, 9.972, 9.177], [1.75, 6.38, 11.314], [9.389, 2.263, 10.429], [8.979, 10.055, 11.884], [9.312, 0.175, 5.901], [4.083, 0.072, 10.41], [7.73, 4.982, 11.473], [3.849, 2.747, 12.626], [3.102, 7.544, 6.349], [3.089, 6.171, 12.246], [4.746, 8.193, 12.512], [5.873, 1.137, 12.697], [6.263, 9.416, 9.845], [0.214, 4.103, 12.57], [1.481, 10.426, 10.118], [10.268, 1.64, 9.23], [6.516, 5.329, 9.256], [2.836, 2.743, 13.952], [1.259, 4.335, 5.939], [4.125, 8.691, 8.484], [1.665, 5.739, 9.81], [7.865, 5.227, 7.156], [2.407, 1.551, 6.216], [7.284, 5.854, 13.93], [7.73, 4.659, 13.036], [0.943, 5.465, 8.362], [9.067, 4.085, 7.234], [7.747, 9.17, 9.215], [5.95, 4.596, 18.052], [0.387, 9.993, 7.765], [2.558, 9.922, 14.316], [2.427, 8.05, 14.005], [1.448, 0.438, 5.52], [8.793, 1.137, 11.443], [6.551, 3.479, 13.34], [7.754, 7.709, 8.454], [10.401, 3.203, 11.276], [8.077, 10.421, 8.22], [7.002, 4.173, 10.278], [5.448, 2.654, 12.34], [0.643, 8.482, 5.582], [5.111, 9.277, 6.144], [0.287, 9.986, 6.142], [4.492, 8.036, 7.027], [2.027, 2.975, 5.482], [0.948, 0.635, 8.766], [1.867, 4.512, 7.442], [1.41, 3.489, 13.48], [8.263, 9.871, 22.236], [8.527, 2.84, 20.067], [4.382, 9.864, 23.722], [0.78, 8.149, 17.903], [9.817, 1.086, 19.592], [5.949, 1.149, 17.978], [7.3, 3.099, 16.243], [2.018, 6.361, 18.408], [7.336, 9.762, 16.151], [4.685, 8.144, 19.645], [0.428, 1.11, 23.333], [1.942, 9.894, 18.566], [7.148, 1.122, 21.952], [8.533, 6.354, 20.079], [8.504, 9.882, 20.022], [5.68, 1.117, 23.346], [7.222, 6.366, 18.374], [3.02, 6.355, 22.242], [0.532, 9.832, 19.962], [1.574, 9.857, 23.76], [5.786, 2.852, 19.861], [4.383, 6.359, 23.723], [0.688, 4.84, 18.004], [1.575, 6.355, 23.76], [4.597, 6.743, 14.647], [6.828, 6.371, 23.774], [1.578, 2.856, 23.759], [0.526, 2.83, 19.613], [4.433, 4.615, 21.758], [0.431, 8.108, 23.337], [4.429, 1.112, 21.761], [0.43, 4.608, 23.336], [1.993, 2.943, 18.234], [3.271, 9.893, 20.143], [4.386, 2.867, 23.715], [7.237, 6.224, 16.398], [7.188, 2.823, 18.337], [9.85, 8.113, 19.613], [3.24, 4.588, 18.163], [4.621, 1.143, 19.595], [4.007, 9.713, 15.048], [9.914, 4.658, 19.661], [9.676, 1.122, 21.749], [3.282, 2.874, 20.088], [9.68, 8.116, 21.753], [4.433, 8.107, 21.764], [9.633, 9.871, 23.707], [5.679, 4.617, 23.348], [8.266, 6.371, 22.241], [5.776, 6.402, 19.837], [7.151, 8.119, 21.956], [6.828, 2.869, 23.768], [6.825, 9.869, 23.765], [5.79, 9.839, 19.726], [4.639, 4.582, 19.656], [5.789, 8.034, 17.785], [1.902, 1.108, 21.945], [9.634, 6.366, 23.714], [8.554, 4.594, 18.164], [8.264, 2.872, 22.237], [3.019, 9.858, 22.243], [2.617, 6.716, 16.453], [7.217, 9.91, 18.201], [8.428, 8.105, 18.144], [9.677, 4.619, 21.752], [1.906, 8.106, 21.952], [7.15, 4.624, 21.957], [1.902, 4.607, 21.946], [1.189, 2.949, 16.395], [9.636, 2.867, 23.709], [5.681, 8.115, 23.35], [3.018, 2.859, 22.238], [10.046, 6.594, 15.342], [1.254, 9.718, 15.339], [1.557, 7.984, 11.149], [3.706, 3.446, 15.075], [8.056, 7.791, 15.006], [4.275, 8.055, 16.272], [9.504, 1.833, 15.089], [0.583, 0.778, 17.861], [1.104, 7.669, 15.684], [8.456, 1.125, 18.095], [3.322, 8.386, 18.123], [0.629, 1.168, 15.82], [7.406, 1.126, 14.846], [3.106, 1.127, 18.176], [5.56, 4.692, 15.631], [9.672, 4.249, 16.038], [3.268, 6.415, 20.041], [4.736, 10.063, 12.128], [0.538, 6.448, 19.882], [2.347, 1.209, 14.403]]}, "structure_after_r2SCAN": {"cell_angstrom": [10.5, 10.5, 29.0], "elements": "Si O O O O Si O Si O O O O O O O O Si O O O O Si Si O Si Si Si Si O O O O O O O O O Si O O O Si Si O O O Si O Si Si Si Si O O Si O O O O O O O Si Si O O Si Si O Si O O Hf O O O Hf O O Hf O Hf Hf Hf O O O Hf Hf Hf O O O O O O O O O O O Hf O Hf Hf O O O Hf Hf O Hf O Hf O O O O O Hf Hf O O O O O Hf O O O O Hf Hf O Hf O O O O O O O Hf Hf O O O O Nd Sc O O Sc O O Sc Nd O Nd Nd O Sc O O", "tags": "11111001100110100000000001110111011111111100100110011011011010110000000121211111112121121212121212212222112111111121222221222111221221112222122211111111111111111111", "positions_angstrom": [[1.329, 9.638, 11.476], [5.722, 3.356, 10.827], [7.984, 9.739, 13.142], [-0.045, 9.95, 12.267], [2.477, 10.251, 12.51], [8.188, 0.898, 6.875], [1.486, 5.811, 5.226], [3.48, 7.392, 13.201], [0.314, 5.728, 12.016], [5.612, 6.841, 7.222], [10.018, 4.666, 8.485], [8.103, 3.188, 9.787], [9.171, 4.256, 13.371], [2.063, 1.444, 7.846], [8.711, 9.177, 10.508], [3.98, 1.221, 5.897], [5.26, 0.381, 6.468], [0.76, 6.857, 7.541], [5.217, 0.581, 8.068], [10.128, 4.132, 5.979], [8.543, 2.496, 7.202], [6.962, 6.324, 8.021], [1.515, 7.2, 6.135], [6.756, 0.891, 6.063], [4.861, 9.972, 9.177], [1.558, 6.466, 11.259], [9.328, 2.278, 10.379], [8.876, 10.103, 11.858], [9.312, 0.175, 5.901], [4.123, 0.135, 10.409], [7.604, 5.125, 11.486], [3.764, 2.915, 12.523], [3.102, 7.544, 6.349], [2.848, 6.233, 12.214], [4.486, 8.265, 12.301], [5.787, 1.292, 12.726], [6.258, 9.396, 9.809], [0.08, 4.194, 12.479], [1.478, 10.464, 10.111], [10.242, 1.639, 9.209], [6.475, 5.362, 9.238], [2.75, 2.957, 13.837], [1.259, 4.335, 5.939], [4.125, 8.691, 8.484], [1.628, 5.773, 9.795], [7.865, 5.227, 7.156], [2.407, 1.551, 6.216], [7.32, 5.914, 14.108], [7.636, 4.799, 13.046], [0.943, 5.465, 8.362], [9.067, 4.085, 7.234], [7.739, 9.166, 9.208], [5.644, 4.978, 17.806], [0.387, 9.993, 7.765], [2.481, 10.148, 14.229], [2.192, 8.265, 13.856], [1.448, 0.438, 5.52], [8.666, 1.159, 11.356], [6.397, 3.677, 13.302], [7.754, 7.709, 8.454], [10.317, 3.218, 11.242], [8.077, 10.421, 8.22], [6.967, 4.243, 10.278], [5.36, 2.784, 12.296], [0.643, 8.482, 5.582], [5.111, 9.277, 6.144], [0.287, 9.986, 6.142], [4.492, 8.036, 7.027], [2.027, 2.975, 5.482], [0.948, 0.635, 8.766], [1.867, 4.512, 7.442], [1.322, 3.652, 13.347], [7.87, 10.292, 22.0], [8.152, 3.318, 19.808], [3.989, 10.285, 23.486], [0.528, 8.474, 17.699], [9.52, 1.459, 19.35], [5.654, 1.547, 17.765], [7.14, 3.45, 16.038], [1.682, 6.687, 18.213], [7.024, 10.075, 16.009], [4.314, 8.633, 19.466], [0.035, 1.531, 23.097], [1.643, 10.251, 18.257], [6.755, 1.543, 21.717], [8.13, 6.774, 19.851], [8.152, 10.24, 19.768], [5.287, 1.538, 23.111], [6.798, 6.811, 18.173], [2.627, 6.776, 22.006], [0.187, 10.207, 19.66], [1.18, 10.278, 23.524], [5.43, 3.263, 19.632], [3.989, 6.78, 23.488], [0.358, 5.175, 17.802], [1.182, 6.776, 23.525], [4.297, 6.845, 14.465], [6.435, 6.792, 23.538], [1.184, 3.277, 23.524], [0.145, 3.218, 19.39], [4.039, 5.036, 21.523], [0.038, 8.529, 23.102], [4.036, 1.533, 21.525], [0.036, 5.028, 23.1], [1.652, 3.306, 18.042], [2.875, 10.284, 19.894], [3.992, 3.288, 23.48], [6.163, 7.065, 16.19], [6.878, 3.221, 18.126], [9.522, 8.484, 19.354], [2.904, 4.947, 17.978], [4.273, 1.56, 19.374], [4.006, 9.855, 14.734], [9.514, 5.066, 19.415], [9.282, 1.543, 21.513], [2.906, 3.266, 19.87], [9.287, 8.537, 21.518], [4.04, 8.528, 21.528], [9.24, 10.292, 23.471], [5.286, 5.038, 23.113], [7.873, 6.792, 22.006], [5.387, 6.789, 19.607], [6.758, 8.54, 21.72], [6.435, 3.289, 23.533], [6.432, 10.289, 23.53], [5.428, 10.355, 19.648], [4.3, 4.973, 19.434], [5.595, 8.62, 17.878], [1.509, 1.528, 21.709], [9.241, 6.786, 23.479], [8.211, 5.118, 17.833], [7.871, 3.292, 22.002], [2.625, 10.279, 22.007], [2.421, 7.021, 16.319], [6.864, 10.318, 18.068], [8.183, 8.412, 17.81], [9.284, 5.04, 21.517], [1.513, 8.527, 21.716], [6.757, 5.045, 21.722], [1.509, 5.028, 21.711], [0.924, 3.321, 16.155], [9.243, 3.288, 23.473], [5.288, 8.536, 23.115], [2.625, 3.28, 22.002], [9.775, 6.899, 15.336], [1.281, 10.006, 15.381], [1.374, 8.068, 11.106], [3.564, 3.7, 14.966], [7.843, 8.113, 14.988], [4.284, 8.215, 16.115], [9.326, 1.956, 14.863], [0.3, 1.198, 17.637], [0.924, 7.946, 15.535], [8.166, 1.544, 17.878], [3.128, 8.855, 17.807], [0.494, 1.491, 15.596], [7.207, 1.433, 14.798], [2.803, 1.525, 17.921], [5.379, 4.964, 15.421], [9.456, 4.547, 15.867], [2.899, 6.859, 19.817], [4.616, 10.167, 12.195], [0.16, 6.811, 19.67], [2.298, 1.424, 14.299]]}, "notes_on_the_results": {"known_limit": "Where our DFT code holds a lanthanide's 4f shell in the core, it uses pslibrary's PAW files with an added f projector. That projector was set by agreement with VASP, so a repeat in VASP isn't wholly independent. "}, "run_times": ["melt and quench of 2 cells with the learned potential PET-MAD, 64 runs (164 atoms): 2,202 to 6,378 s each on 4 vCPUs (AMD EPYC, Intel Xeon).", "r²SCAN relaxation in our DFT code, 128 runs (164 atoms): 132 to 704 s each on 16 vCPUs (AMD EPYC, Intel Xeon).", "HSE06 single point in our DFT code, 4 runs (164 atoms): 435 to 778 s each on 16 vCPUs (AMD EPYC)."]}